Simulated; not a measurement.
{"material": "amorphous SiO₂/largely crystalline HfO₂ with an oxide layer of 50% Dy and 50% Mg", "family": "dipole layers between amorphous silica and largely crystalline hafnia", "design": {"dopant": "Mg", "codopant": "Dy", "share": 50}, "added_cations_1e14_per_cm2": {"Dy": 3.63, "Mg": 3.63}, "method": "Learned potentials made this structure. NEP89 quenched the two films, and PET-MAD relaxed them, and then, with every mass set to 25 u, melted the middle of the stack at 5000 K, held it at 3200 K for 4.5 ps, cooled it to 1400 K in 9 ps and then to 100 K, and relaxed it. r²SCAN in our DFT code at 500 eV (PAW, Γ point, dipole correction) then relaxed it for up to 12 steps, towards 0.12 eV/Å. Atoms tagged 0 stayed where the potentials put them, and those tagged 2 moved as one body. The undoped stacks' and crystalline oxides' values were calculated beforehand in our DFT code, with the same PAW files. A threshold shift is the vacuum step of a blank, which is the same stack with a layer of HfO₂, less this stack's. The learned potential is poor for open 4f shells, so it melted Y in place of Dy, and only the DFT relaxation tells the two apart. There Dy is trivalent, with its 4f electrons held in the core, so their levels are left out of the gap.", "check_against_measurements": "This method missed its check: for six elements, differences between mean shifts were 0.32 V off, where 0.25 was allowed and predicting no change gives 0.44. That supports a large change's direction, and not its size. The other quantities are unchecked. Measured with Dy alone, in other stacks: about −0.25 V from a 1 nm cap, of which an unknown share reached the interface (Van Elshocht et al., Journal of Vacuum Science and Technology B 27, 209, 2009).", "limits": "There is no silicon channel, gate metal or fixed charge, and the layer was put at the interface by hand. The potentials have no explicit long-range electrostatics. PET-MAD's energies favour large dipoles more than r²SCAN's do, so it probably exaggerates differences between layers. The slab's free faces can set its gap. The melt's height is fixed by an assumed volume for each oxide, which the added thickness mostly repeats.", "note": "This is one small glass. Its step scatters from glass to glass by 0.6 to 1.2 V, depending on the layer, so only the mean of many is a prediction. A state's shares are as our DFT code divides it among the atoms, and another division would give other shares.", "caution": "Some of these results are doubtful; see the notes after them.", "zero_of_the_shifts": "The blank only adds HfO₂ to HfO₂, which should shift nothing, yet its vacuum step lies 0.26 ± 0.05 V from that of the stack with no layer, for an unknown cause. So the zero of these shifts is unsure by about that much, and those from the blank were mostly more negative than the measured ones.", "threshold_shift_of_all_cells_V": {"mean": -0.388, "standard_error": 0.078, "cells": 128, "mean_from_the_stack_with_no_layer": -0.124}, "r2SCAN": {"vacuum_step_hafnia_less_silica_eV": -2.988, "slab_gap_eV": 2.098, "highest_filled_state_shares": {"O": 0.94, "Si": 0.04, "Hf": 0.0, "Dy": 0.0, "Mg": 0.01}, "lowest_empty_state_shares": {"O": 0.45, "Si": 0.0, "Hf": 0.55, "Dy": 0.0, "Mg": 0.0}, "threshold_shift_V": 1.817, "largest_force_left_eV_per_angstrom": 0.091, "dopants": {"Dy": {"effective_coordination_number": 5.3, "oxygen_bond_angstrom": 2.266, "share_of_its_oxygens_on_Si": 0.45, "share_of_its_oxygens_on_Hf": 0.59}, "Mg": {"effective_coordination_number": 3.83, "oxygen_bond_angstrom": 1.988, "share_of_its_oxygens_on_Si": 0.67, "share_of_its_oxygens_on_Hf": 0.4}}, "Si_O_Si_bridges": 40, "oxygens_on_one_Si": 16, "O_O_bonds": 0}, "structure_from_the_learned_potentials": {"cell_angstrom": [10.5, 10.5, 29.0], "elements": "O O O O O Si Si O O O O O O O Si O O Si O O O Si Si Si Si O O Si O O O Si O Si O O O O O O O Si O O O Si O Si O O Si Si O O Si O Si O O Si Si O O O Si O Si O O Si O Si Hf Hf Hf Hf Hf O O O O Hf O O Hf O Hf Hf Hf O O O O Hf O Hf O O O O O O O O O O O O O O O Hf Hf O Hf O Hf O O O Hf O Hf O O O O Hf O Hf O Hf Hf Hf O O O O O O O O O Hf O Dy Dy Mg O Mg O O Mg O O Dy O O O O Dy Mg", "tags": "111011110011111000011110100010110000011011011000010000010010110001100001212121212122212122111222111222212211211212212212111122111111212212212211111111111111111111", "positions_angstrom": [[2.749, 3.829, 15.782], [2.363, 7.802, 10.755], [2.243, 4.564, 10.174], [6.349, 4.383, 5.93], [7.035, 9.212, 9.114], [3.227, 7.467, 12.09], [2.475, 4.649, 11.785], [4.741, 8.149, 11.939], [3.03, 7.819, 6.282], [0.044, 4.913, 8.66], [0.086, 0.484, 9.743], [1.11, 4.795, 12.568], [8.278, 0.667, 10.813], [6.723, 6.452, 12.418], [8.4, 1.125, 14.883], [4.617, 9.996, 6.451], [5.6, 1.878, 5.936], [1.66, 4.864, 8.717], [2.139, 3.711, 7.684], [3.504, 5.885, 12.098], [6.999, 9.016, 11.662], [8.18, 5.974, 13.03], [2.486, 9.031, 9.621], [7.954, 4.515, 6.194], [6.181, 7.547, 11.412], [3.749, 8.804, 8.631], [10.024, 2.492, 7.616], [2.183, 3.877, 6.064], [6.663, 2.998, 10.052], [4.959, 3.397, 8.009], [0.872, 1.745, 14.719], [0.568, 0.162, 14.625], [3.728, 3.622, 5.634], [8.817, 10.15, 6.33], [9.662, 0.844, 5.599], [1.021, 2.878, 5.468], [1.15, 9.013, 8.629], [7.92, 5.984, 14.677], [6.316, 6.965, 9.882], [2.187, 6.271, 8.121], [10.432, 4.53, 15.397], [4.229, 2.126, 11.895], [5.723, 0.973, 8.409], [9.3, 8.788, 10.228], [2.588, 10.346, 10.429], [6.803, 7.678, 8.481], [1.872, 5.429, 5.655], [10.202, 9.527, 9.113], [5.679, 7.827, 7.312], [3.315, 3.376, 12.35], [5.149, 3.364, 6.382], [10.038, 2.383, 5.988], [9.385, 9.998, 7.832], [8.171, 4.303, 7.81], [5.798, 0.552, 6.827], [4.246, 2.11, 10.279], [9.48, 3.697, 8.558], [8.848, 3.365, 5.448], [10.494, 7.513, 15.262], [4.233, 8.568, 7.117], [7.898, 9.624, 10.416], [9.316, 2.957, 9.997], [7.244, 10.468, 6.447], [8.555, 5.945, 5.678], [9.135, 7.288, 6.397], [8.382, 4.414, 12.608], [5.467, 2.401, 9.222], [8.223, 7.359, 7.756], [0.26, 7.228, 6.575], [1.817, 6.752, 6.61], [8.934, 8.699, 5.596], [9.745, 1.508, 10.613], [0.933, 1.326, 23.116], [5.219, 4.976, 19.482], [3.527, 3.076, 22.031], [3.28, 8.373, 15.529], [8.775, 6.576, 22.008], [4.73, 9.629, 14.955], [2.411, 4.824, 21.735], [8.952, 6.502, 19.922], [7.656, 4.826, 21.723], [9.333, 6.03, 15.955], [4.898, 3.08, 23.504], [7.34, 10.07, 23.541], [6.192, 1.324, 23.127], [2.906, 10.24, 19.872], [3.528, 6.577, 22.028], [0.4, 8.61, 16.93], [8.773, 10.075, 22.007], [2.084, 3.073, 23.552], [0.179, 9.73, 18.614], [4.206, 6.684, 15.337], [0.832, 4.722, 18.378], [6.192, 4.825, 23.124], [10.142, 3.075, 23.483], [0.937, 4.823, 23.118], [2.519, 7.968, 13.468], [0.659, 9.927, 13.208], [1.967, 7.499, 17.239], [4.937, 1.332, 21.545], [4.938, 8.326, 21.544], [7.341, 6.576, 23.539], [2.083, 6.576, 23.544], [8.575, 4.763, 17.584], [7.657, 8.325, 21.72], [10.184, 1.329, 21.526], [3.824, 3.214, 19.888], [6.38, 3.319, 18.974], [10.185, 8.33, 21.528], [7.263, 1.201, 17.623], [4.473, 1.496, 17.1], [6.194, 8.323, 23.123], [5.664, 10.393, 16.72], [7.34, 3.077, 23.541], [0.936, 8.327, 23.115], [3.622, 6.492, 19.87], [3.526, 10.079, 22.027], [4.896, 10.079, 23.499], [8.86, 2.916, 19.864], [2.082, 10.076, 23.548], [7.362, 3.198, 17.072], [6.602, 8.893, 17.818], [7.102, 1.256, 19.561], [5.726, 2.048, 12.554], [10.143, 6.577, 23.482], [4.897, 6.577, 23.504], [6.923, 0.417, 15.076], [7.955, 8.096, 19.021], [5.418, 0.248, 19.251], [1.002, 0.45, 19.797], [6.082, 3.823, 15.812], [9.644, 4.72, 19.346], [8.774, 3.076, 22.008], [3.784, 1.495, 18.903], [2.409, 1.328, 21.733], [10.185, 4.824, 21.53], [9.545, 10.45, 15.272], [2.412, 8.329, 21.734], [4.935, 4.83, 21.545], [4.209, 5.142, 17.772], [10.141, 10.081, 23.481], [7.656, 1.325, 21.729], [4.041, 9.167, 17.277], [4.368, 4.806, 15.834], [3.617, 0.794, 12.628], [10.224, 3.4, 13.397], [5.589, 10.426, 13.162], [2.415, 5.911, 18.355], [8.778, 2.375, 15.899], [1.738, 0.521, 11.94], [1.538, 9.805, 15.689], [8.488, 1.736, 13.408], [7.337, 2.885, 11.85], [9.36, 6.962, 12.674], [9.176, 7.584, 17.504], [1.025, 3.055, 16.554], [6.322, 6.737, 19.342], [1.686, 1.732, 18.536], [0.219, 1.864, 11.834], [8.224, 10.057, 19.886], [4.692, 8.386, 19.166], [0.39, 7.896, 13.325]]}, "structure_after_r2SCAN": {"cell_angstrom": [10.5, 10.5, 29.0], "elements": "O O O O O Si Si O O O O O O O Si O O Si O O O Si Si Si Si O O Si O O O Si O Si O O O O O O O Si O O O Si O Si O O Si Si O O Si O Si O O Si Si O O O Si O Si O O Si O Si Hf Hf Hf Hf Hf O O O O Hf O O Hf O Hf Hf Hf O O O O Hf O Hf O O O O O O O O O O O O O O O Hf Hf O Hf O Hf O O O Hf O Hf O O O O Hf O Hf O Hf Hf Hf O O O O O O O O O Hf O Dy Dy Mg O Mg O O Mg O O Dy O O O O Dy Mg", "tags": "111011110011111000011110100010110000011011011000010000010010110001100001212121212122212122111222111222212211211212212212111122111111212212212211111111111111111111", "positions_angstrom": [[2.296, 3.687, 15.746], [2.297, 7.654, 10.646], [2.22, 4.553, 10.182], [6.349, 4.383, 5.93], [7.022, 9.203, 9.112], [3.108, 7.443, 12.027], [2.395, 4.651, 11.788], [4.619, 8.152, 11.877], [3.03, 7.819, 6.282], [0.044, 4.913, 8.66], [0.095, 0.469, 9.779], [1.015, 4.818, 12.552], [8.238, 0.628, 10.788], [6.486, 6.378, 12.358], [8.113, 1.052, 14.79], [4.617, 9.996, 6.451], [5.6, 1.878, 5.936], [1.66, 4.864, 8.717], [2.139, 3.711, 7.684], [3.422, 5.874, 12.153], [6.925, 8.96, 11.638], [7.935, 5.901, 12.963], [2.473, 8.952, 9.605], [7.954, 4.515, 6.194], [6.065, 7.527, 11.358], [3.749, 8.804, 8.631], [10.024, 2.492, 7.616], [2.183, 3.877, 6.064], [6.575, 2.953, 10.098], [4.959, 3.397, 8.009], [0.544, 1.63, 14.66], [0.238, 0.054, 14.528], [3.728, 3.622, 5.634], [8.817, 10.15, 6.33], [9.662, 0.844, 5.599], [1.021, 2.878, 5.468], [1.15, 9.013, 8.629], [7.617, 5.954, 14.598], [6.264, 6.945, 9.847], [2.187, 6.271, 8.121], [10.069, 4.416, 15.307], [4.066, 2.092, 11.877], [5.723, 0.973, 8.409], [9.295, 8.776, 10.23], [2.597, 10.181, 10.542], [6.803, 7.678, 8.481], [1.872, 5.429, 5.655], [10.202, 9.527, 9.113], [5.679, 7.827, 7.312], [3.235, 3.388, 12.374], [5.149, 3.364, 6.382], [10.038, 2.383, 5.988], [9.385, 9.998, 7.832], [8.171, 4.303, 7.81], [5.798, 0.552, 6.827], [4.133, 2.088, 10.258], [9.48, 3.697, 8.558], [8.848, 3.365, 5.448], [10.219, 7.371, 15.19], [4.233, 8.568, 7.117], [7.874, 9.58, 10.422], [9.28, 2.941, 9.985], [7.244, 10.468, 6.447], [8.555, 5.945, 5.678], [9.135, 7.288, 6.397], [8.193, 4.346, 12.586], [5.401, 2.382, 9.224], [8.223, 7.359, 7.756], [0.26, 7.228, 6.575], [1.817, 6.752, 6.61], [8.934, 8.699, 5.596], [9.678, 1.487, 10.592], [0.488, 1.135, 22.977], [4.789, 4.802, 19.334], [3.082, 2.885, 21.892], [2.943, 8.31, 15.417], [8.331, 6.385, 21.868], [4.484, 9.443, 14.841], [1.966, 4.634, 21.596], [8.507, 6.319, 19.798], [7.211, 4.636, 21.584], [9.003, 5.922, 15.884], [4.453, 2.889, 23.365], [6.895, 9.879, 23.402], [5.747, 1.133, 22.988], [2.5, 10.067, 19.732], [3.083, 6.387, 21.889], [0.054, 8.492, 16.847], [8.329, 9.885, 21.868], [1.64, 2.883, 23.413], [-0.237, 9.66, 18.495], [3.738, 6.549, 15.349], [0.402, 4.568, 18.278], [5.748, 4.635, 22.985], [9.698, 2.885, 23.344], [0.492, 4.632, 22.979], [2.323, 7.974, 13.354], [0.374, 9.824, 13.115], [1.611, 7.42, 17.245], [4.493, 1.141, 21.406], [4.493, 8.135, 21.405], [6.896, 6.385, 23.4], [1.638, 6.385, 23.405], [8.155, 4.625, 17.466], [7.212, 8.134, 21.581], [9.74, 1.138, 21.387], [3.402, 3.009, 19.75], [5.976, 3.157, 18.84], [9.74, 8.139, 21.389], [6.894, 1.039, 17.498], [4.168, 1.39, 16.948], [5.749, 8.132, 22.984], [5.342, 10.261, 16.58], [6.896, 2.886, 23.402], [0.492, 8.136, 22.976], [3.198, 6.3, 19.745], [3.081, 9.888, 21.888], [4.452, 9.888, 23.36], [8.448, 2.732, 19.732], [1.637, 9.886, 23.409], [6.95, 3.062, 16.938], [6.182, 8.708, 17.685], [6.712, 1.089, 19.413], [5.554, 1.93, 12.529], [9.699, 6.386, 23.343], [4.452, 6.387, 23.365], [6.621, 0.361, 14.942], [7.528, 7.92, 18.885], [5.024, 0.092, 19.121], [0.621, 0.334, 19.675], [5.692, 3.73, 15.685], [9.21, 4.551, 19.215], [8.329, 2.886, 21.869], [3.397, 1.317, 18.708], [1.964, 1.137, 21.594], [9.74, 4.633, 21.391], [9.216, 10.335, 15.16], [1.967, 8.139, 21.595], [4.49, 4.64, 21.406], [3.804, 4.956, 17.631], [9.696, 9.891, 23.342], [7.211, 1.134, 21.59], [3.646, 9.159, 17.159], [3.927, 4.638, 15.677], [3.384, 0.819, 12.655], [10.078, 3.396, 13.282], [5.321, 10.309, 13.052], [2.003, 5.734, 18.211], [8.458, 2.236, 15.895], [1.56, 0.414, 11.903], [1.193, 9.688, 15.604], [8.293, 1.713, 13.352], [7.17, 2.788, 11.895], [9.114, 6.879, 12.586], [8.819, 7.465, 17.414], [0.551, 2.894, 16.49], [5.886, 6.559, 19.197], [1.298, 1.591, 18.393], [0.128, 1.83, 11.84], [7.791, 9.863, 19.757], [4.244, 8.215, 18.996], [0.15, 7.786, 13.228]]}, "notes_on_the_results": {"known_limit": "Where our DFT code holds a lanthanide's 4f shell in the core, it uses pslibrary's PAW files with an added f projector. That projector was set by agreement with VASP, so a repeat in VASP isn't wholly independent. "}, "run_times": ["melt and quench of 2 cells with the learned potential PET-MAD, 64 runs (162 atoms): 2,444 to 7,464 s each on 4 vCPUs (AMD EPYC, Intel Xeon).", "r²SCAN relaxation in our DFT code, 128 runs (162 atoms): 111 to 1,557 s each on 16 vCPUs (AMD EPYC, Intel Xeon).", "HSE06 single point in our DFT code, 4 runs (162 atoms): 434 to 1,188 s each on 16 vCPUs (AMD EPYC, Intel Xeon)."]}